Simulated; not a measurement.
{"formula": "Ti6In2P", "space_group": "P-62m", "property": "Bader charges", "method": {"name": "r²SCAN, with Bader's analysis of the density", "program": "our DFT code", "known_error": "In our tests on over 100 crystals, our DFT code's and VASP's mean charges of an element differed by 0.01 e in the median, and by about 0.3 e at most, in perchlorates, where our DFT code's match a calculation with all the electrons."}, "notes": ["A Bader charge is not an oxidation state: in a salt it's usually smaller, and in an alloy it also counts how the atoms share the space.", "Our own script averages the atoms' charges, and gives any maximum of the density on a bond between two like atoms of a non-metal or metalloid to those atoms.", "Electrons between the atoms, as in an electride, count as an atom's unless the density has a maximum there."], "caution": "The crystal's structure or ground state is in some doubt; see the notes after the results.", "structure": {"cell": {"a": 7.406, "c": 3.342}, "sites": [["Ti", "3f", 0.2445, 0, 0], ["Ti", "3g", 0.6384, 0, 0.5], ["In", "2c", "1/3", "2/3", 0], ["P", "1b", 0, 0, 0.5]], "relaxed_in": "r²SCAN", "starting_structure": "a calculated one from the Alexandria database"}, "values": {"mean_charges_e": {"Ti": 0.9, "In": -1.51, "P": -2.35}, "mean_basin_volumes_Å3": {"Ti": 13.5, "In": 28.0, "P": 21.5}}, "ground_state": {"method": "r²SCAN", "program": "our DFT code", "energy_above_hull_meV_per_atom": 21, "magnetic_order": "antiferromagnetic"}, "notes_on_the_results": {"notes": ["The remaining notes are on the crystal's structure and ground state.", "Only some starts reach its moments, and DFT often gives such a metal moments that the real one lacks, so this one's may not be real."]}, "run_times": {"this_property": ["Our DFT code, r²SCAN single point with Bader charges (18 atoms, 7×7×7 k-mesh, spin-polarised): 58 s on 16 vCPUs (AMD EPYC)."]}}